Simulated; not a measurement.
{"formula": "RbScAu2Sb2", "space_group": "P-3m1", "property": "orbital make-up of the electronic states", "method": {"name": "r²SCAN+rVV10, with Löwdin's projections of the states", "program": "our DFT code", "known_error": "In our tests on 61 crystals, our DFT code and VASP agreed within 0.05 eV on a centre and 1 point on a share nine times in ten, but another choice of orbitals often changes a share by 10 to 60% of itself, and typically moves a centre by 0.1 eV, or by 0.3 for an early metal's d and 0.7 for a metal's p."}, "notes": ["Our DFT code projects the states on free atoms' orbitals, made orthogonal by Löwdin's method, and our own script averages over energy, so counts and shares are approximate.", "A shell's centre is the mean energy of the middle 80% of its filled states, over all its element's atoms, and its marks are the means around their 10% and 90% points. Its count includes its share of the bonds, so a formally empty shell has one too.", "Energies are from the Fermi level, and states are counted down to −12 eV, or −17 for Rb 4p, Sc 3d, Sb 5s and Sb 5p. A shell may have gaps between its marks, so its centre is a mean and needn't be a level. Weight in a distant band can pull a mark far out, and the centre too.", "Densities of states are of both spins, and are converged to about 5%, except beside narrow peaks and in dips. Those at the Fermi level are averaged over about 0.1 eV, so beside a steep edge they take in its tail.", "The empty d shell of Rb isn't projected on, though those of Ca, Sr and Ba are. So the other atoms' figures take in part of that weight, and can read up to about a fifth higher than they would beside one of those three.", "The rest of the states lies in shells that aren't named, such as most elements' outer s, or in no orbital, as between the atoms. Most metals' empty p shells aren't projected on, so their neighbours' counts and shares take in part of that weight.", "The d shell of Sc is wide enough to take in part of the neighbours' states, so its weight in the filled states and at the Fermi level can be too high.", "These states are calculated without spin–orbit coupling, which would split Au 5d, Rb 4p and Sb 5p."], "values": {"filled_shells": {"Rb 4p": {"electrons_per_atom": 6.0, "centre_eV": -12.3, "lower_mark_eV": -12.4, "upper_mark_eV": -12.1}, "Sc 3d": {"electrons_per_atom": 1.8, "centre_eV": -2.65, "lower_mark_eV": -6.7, "upper_mark_eV": -0.6}, "Au 5d": {"electrons_per_atom": 9.7, "centre_eV": -5.22, "lower_mark_eV": -6.2, "upper_mark_eV": -3.8}, "Sb 5s": {"electrons_per_atom": 1.7, "centre_eV": -9.65, "lower_mark_eV": -10.9, "upper_mark_eV": -4.1}, "Sb 5p": {"electrons_per_atom": 4.0, "centre_eV": -3.01, "lower_mark_eV": -6.3, "upper_mark_eV": -0.9}}, "states_at_the_fermi_level_per_eV_per_atom": 0.25, "mean_states_per_eV_per_atom_in_ranges_from_the_fermi_level": {"−1.5 to 0 eV": 0.39, "−0.3 to 0 eV": 0.16, "0 to 0.3 eV": 0.28, "0 to 1.5 eV": 0.47}, "shares_at_the_fermi_level_percent": {"Sc 3d": 49, "Sb 5p": 28, "Au 5d": 8, "Sb 5s": 1, "the rest": 13}, "states_at_the_fermi_level_per_eV_per_atom_of_its_element": {"Sc 3d": 0.72, "Au 5d": 0.059, "Sb 5s": 0.011, "Sb 5p": 0.21}}, "structure": {"cell": {"a": 4.554, "c": 9.119}, "sites": [["Rb", "1a", 0, 0, 0], ["Sc", "1b", 0, 0, 0.5], ["Au", "2d", "1/3", "2/3", 0.3511], ["Sb", "2d", "1/3", "2/3", 0.7189]], "relaxed_in": "r²SCAN+rVV10", "starting_structure": "a calculated one from the Alexandria database"}, "ground_state": {"method": "r²SCAN+rVV10", "program": "our DFT code", "energy_above_hull_meV_per_atom": 0, "magnetic_order": "none"}, "notes_on_the_results": {"notes": ["Within 1.5 eV of the Fermi level the density of states, per eV and atom and averaged over about 0.1 eV, is highest (1.52) at the upper end of that range. Within 1.5 eV of the Fermi level it is lowest (0.097) at −0.30 eV."]}, "run_times": {"this_property": ["Our DFT code, r²SCAN+rVV10 single point with density of states (6 atoms, 324 k-points, 2,312-point k-mesh for the density of states): 9 s on 16 vCPUs (AMD EPYC)."]}}